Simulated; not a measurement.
{"formula": "CaMoO4", "space_group": "I4_1/a", "property": "a first look at the phonon spectrum and its stability", "method": {"name": "harmonic phonons in a learned potential, starting from the crystal as relaxed in r²SCAN", "program": "the learned potential PET-MAD", "settings": {"potential": "PET-MAD"}, "run_in": "PET-MAD", "by_quantity": ["standard entropy: PET-MAD, harmonic, on a structure that the potential relaxed and DFT didn't, at 298 K", "heat capacity: PET-MAD, harmonic, at constant volume, on a structure that the potential relaxed and DFT didn't, at 298 K", "highest phonon at Γ without LO–TO splitting: PET-MAD, harmonic, on a structure that the potential relaxed and DFT didn't"], "in_general": "The potential, and not DFT, relaxes the crystal. Force constants come from moving each atom in a supercell. A potential has no electric fields or spins, so the LO–TO splitting is missing. In PET-MAD, 14 of 217 non-magnetic crystals known at room temperature have imaginary modes, and nine in ten of the stable ones' entropies lie within 8% of measured ones (CRC Handbook; Robie and Hemingway, 1995). The potential gives the forces, and no DFT is run. Our own scripts relax the crystal, and find the force constants and frequencies at the calculated wavevectors. phonopy interpolates, and the scripts sum over its modes."}, "notes": ["Harmonic phonons in the learned potential PET-MAD, which learned r²SCAN, from moving each atom in a supercell at least 10 Å across. The potential itself relaxed the crystal, to 12.99 Å³ per atom, and every value here is for that structure, which DFT didn't relax. The potential has no electric fields, so a polar insulator's LO–TO splitting is missing, and the top of its spectrum may be too low.", "Dispersion: every mode's frequency in cm⁻¹ along three lines from Γ, in the reciprocal axes of the conventional cell, up to the wave that doubles the primitive cell. A point with * is interpolated."], "structure": {"origin_choice": 2, "cell": {"a": 5.226, "c": 11.383}, "sites": [["Ca", "4a", 0, 0.25, 0.125], ["Mo", "4b", 0, 0.25, 0.625], ["O", "16f", 0.1506, 0.0075, 0.7097]], "relaxed_in": "r²SCAN", "starting_structure": "a measured one from the Crystallography Open Database"}, "values": {"has_no_imaginary_phonon_by_a_learned_potential": true, "lowest_optical_phonon_at_Γ_(negative_if_imaginary)_by_a_learned_potential_in_cm⁻¹": 112, "highest_phonon_at_Γ_without_the_LO_shift_by_a_learned_potential_in_cm⁻¹": 862, "lowest_phonon_among_the_waves_that_double_the_cell_(negative_if_imaginary)_by_a_learned_potential_in_cm⁻¹": 71, "most_imaginary_phonon_(negative_or_0_if_there_is_none)_by_a_learned_potential_in_cm⁻¹": 0, "top_of_the_phonon_spectrum_by_a_learned_potential_in_cm⁻¹": 885, "mean_phonon_frequency_by_a_learned_potential_in_cm⁻¹": 363, "ratio_of_the_lowest_phonon_gap's_upper_edge_to_its_lower_(1_if_there_is_no_gap)_by_a_learned_potential": 1.81, "zero-point_energy_by_a_learned_potential_in_meV_per_atom": 67.5, "vibrational_entropy_at_298_K_by_a_learned_potential_in_J/(K·mol_of_atoms)": 20.8, "harmonic_heat_capacity_at_298_K_by_a_learned_potential_in_J/(K·mol_of_atoms)": 19.0}, "notes_on_the_results": {"notes": ["Stability: no mode is imaginary at the wavevectors that were calculated, and the interpolation finds none between them, though it can miss a weak instability to a uniform strain.", "At Γ the optical modes are at 112, 138 (×2), 144 (×2), 183 (×2), 188, 197, 200 (×2), 211, 247, 257, 262 (×2), 305 (×2), 317, 318, 382, 386 (×2), 417, 417, 755, 772 (×2), 776 (×2), 819, 857 and 862 cm⁻¹. The whole spectrum's top is 885 cm⁻¹.", "On the zone's boundary, where a wave doubles the cell, the lowest mode at each point is 71 cm⁻¹ at q = (0, 0, 1), 78 cm⁻¹ at q = (1/2, 0, 1/2) and 99 cm⁻¹ at q = (1/2, 1/2, 0). The softest has 57% of its kinetic energy on Mo, 29% on O and 14% on Ca, and moves the atoms mostly perpendicular to c. Mo moves furthest. Here q is in the reciprocal axes of the conventional cell.", "Branches, with each element's share of their kinetic energy: 28 from 0 to 417 cm⁻¹ (62% O, 21% Ca, 17% Mo); 8 from 754 to 885 cm⁻¹ (85% O, 15% Mo). The gap between them is 337 cm⁻¹ wide, and the frequency of its upper edge is 1.81 times that of its lower edge.", "The mean frequency is 363 cm⁻¹. By element it is 194 for Ca, 276 for Mo and 427 for O. At 298 K the root-mean-square displacement along one axis, averaged over all directions, is 0.087 Å for Ca, 0.078 Å for Mo and 0.100 Å for O.", "The zero-point energy is 67.5 meV per atom, and the vibrational free energy, with it, is 38 meV per atom at 298 K, −52 at 600 K and −227 at 1000 K. At 298 K the entropy is 20.8 and the heat capacity at constant volume 19.0 J/(K·mol of atoms), which is 76% of 3R. These leave out anharmonicity, thermal expansion and any part of the electrons or spins.", "Along (ζ, 0, 0), ζ = 0: 0 (×3), 112, 138 (×2), 144 (×2), 183 (×2), 188, 197, 200 (×2), 211, 247, 257, 262 (×2), 305 (×2), 317, 318, 382, 386 (×2), 417, 417, 755, 772 (×2), 776 (×2), 819, 857, 862; ζ = 1/2*: 71, 84, 112, 124, 128, 139, 143, 152, 181, 190, 193, 199, 203, 205, 212, 241, 243, 249, 298, 309, 320, 350, 353, 373, 382, 389, 397, 407, 758, 765, 773, 787, 806, 858, 862, 873; ζ = 1: 71 (×2), 95 (×2), 105 (×2), 153 (×2), 185 (×2), 197 (×2), 197 (×2), 218 (×2), 222 (×2), 330 (×2), 337 (×2), 360 (×2), 387 (×2), 409 (×2), 754 (×2), 794 (×2), 844 (×2), 873 (×2).", "Along (ζ, ζ, 0), ζ = 0: as above; ζ = 1/4*: 53, 71, 94, 120, 128, 136, 152, 154, 173, 183, 188, 198, 210, 218, 226, 239, 242, 266, 278, 290, 310, 331, 361, 367, 376, 388, 397, 415, 767, 771, 783, 783, 793, 819, 863, 865; ζ = 1/2: 99 (×2), 116 (×2), 124 (×2), 151 (×2), 178 (×2), 192 (×2), 200 (×2), 223 (×2), 261 (×2), 299 (×2), 329 (×2), 365 (×2), 372 (×2), 402 (×2), 767 (×2), 787 (×2), 826 (×2), 861 (×2).", "Along (0, 0, ζ), ζ = 0: as above; ζ = 1/2*: 40 (×2), 83, 107, 116 (×2), 155 (×2), 177, 179 (×2), 204 (×2), 204, 212, 237 (×2), 239, 291, 324 (×2), 329, 335, 374, 387 (×2), 414, 414, 760 (×2), 788 (×2), 799, 827, 856, 880; ζ = 1: 71 (×2), 95 (×2), 105 (×2), 153 (×2), 185 (×2), 197 (×2), 197 (×2), 218 (×2), 222 (×2), 330 (×2), 337 (×2), 360 (×2), 387 (×2), 409 (×2), 754 (×2), 794 (×2), 844 (×2), 873 (×2)."]}, "run_times": {"this_calculation": ["The learned potential PET-MAD, relaxation, and finite-displacement phonons in a supercell (96 atoms, 72 displacements): 39 s on 4 vCPUs (AMD EPYC).", "phonopy, phonon spectrum and thermal properties from given force constants (12 atoms): 2 s on 4 vCPUs (AMD EPYC).", "phonopy, phonon dispersion from given force constants (12 atoms): 2 s on 4 vCPUs (AMD EPYC).", "Together these used 2.9 vCPU-minutes."]}}